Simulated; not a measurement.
{"film": "amorphous In–Ga–Zn oxide (In:Ga:Zn = 1:3:6)", "defect": "one added H", "method": "Plane-wave PAW DFT in VASP 6.6.1, with the potentials In_d, Ga_d_GW, Zn, O and H, at 450 eV, in a periodic amorphous cell of about 72 metal atoms, made self-consistent at the one k-point (¼, ¼, ¼). Each run begins with a rough one in PBEsol, which in a charged cell gives a BRMIX warning, as it starts from neutral atoms. Every run is a single point at a structure that r²SCAN relaxed in our DFT code, in a cell that a learned potential had quenched. A defect's structure is a minimum from a search about one site. It needn't be the lowest there, nor its charge the stable one. The cell has one defect for about 100 O, and a uniform background cancels any charge. Its O are matched to the perfect film's by the least movement, which also names any vacant site, and a distance from the defect is from the nearest of that site and its H. r²SCAN and LAK are meta-GGAs, and HSE06 is a screened hybrid. A shift is a core electron's binding energy, as XPS sees it, less its element's mean in the perfect cell. An initial-state shift has no hole, and is that of the depth of r²SCAN's 1s level, for the metals too. A shift with the hole comes from the cost in total energy of taking an electron from one atom's O 1s, In 3d, Ga 2p or Zn 2p shell and out of the cell, while the valence electrons relax, without spin, and the atoms and the other core electrons are held. That cost less the 1s level's depth is set against its mean over eight O, or two atoms of that metal, drawn at random from the perfect cell, and the difference is added to the initial-state shift. A defect's cell is aligned with the perfect one on the levels of the half of the atoms that lie furthest from the defect. The atoms described are any hydroxyl's O, the nearest metal to any H on metal and, where electrons are trapped, the nearby metal or pair of metals whose spheres gain most s electrons in r²SCAN. Beside an H, those must also match the metals that hold the electrons in our DFT code. If that leaves no O or no metal, the most changed one is added, which is that within 4 Å whose 1s level the defect moves most, up or down. In, Ga and Zn count as bonded to O within 2.65, 2.35 and 2.5 Å, and to H within 2.45, 2.2 and 2.25, and H to O within 1.3.", "film's_making": "The film is modelled by 8 cubic, periodic and stoichiometric cells of 154 atoms, with no surface and no hydrogen of their own. A learned potential cooled each from a melt, at 10 K/ps from 1,900 to 700 K, at no pressure. r²SCAN relaxed the cells to zero pressure, though a cube keeps a shear stress of about 1 GPa, and aged them: it put a vacancy (neutral, and +2) or a proton at each O, or a hydride beside each metal atom, relaxed, undid that and relaxed again, and kept any form that was over 0.04 eV lower with no O–O or metal–metal bond. A wider search can still find lower ones. A sputtered or ALD film isn't made so, and its structure may differ.", "known_errors": "An initial-state shift can have the wrong sign beside a defect: in our first 450 or so defects, r²SCAN's hole added 0.4 to 1.0 eV at a hydroxyl, and took 0.3 to 1.0 eV from a metal with trapped electrons, 0.2 ± 0.1 from a hydride's metal and 0.1 ± 0.2 from an O beside a vacancy. Beside a charged defect that was alone, with no free carriers, the shifts would be roughly 0.2 eV higher for each positive charge and lower for each negative one, which can be 100% of them, and that isn't added. The few drawn atoms leave the zero of the shifts with a hole unsure by about 0.04 eV, or 8% of a shift of 0.5 eV. In five defects' cells, a cutoff of 600 eV or four k-points moved r²SCAN's shifts by at most 0.01 eV, or 2% of their mean size. Between gases, such shifts were within about 5% of those of PySCF with all electrons, though each metal had only two or three gases. No larger cell was tried, and no second code has repeated a film.", "lab_check": "Against hydroxyls' measured O 1s shifts in eight crystalline hydroxides and oxyhydroxides, r²SCAN's were 14% (0.16 eV) off on average, mostly too small, which passes our bar of 25%. LAK's and HSE06's were 12% off. In amorphous InGaZnO₄, ZnGa₂O₄ and ZnAl₂O₄, seven separations of O 1s from a metal's line, less the same in that metal's own oxide, were 92% (0.23 eV) off in r²SCAN, which misses that bar, though the sources themselves scatter by 0.1 to 0.3 eV. The shifts of metal–metal bonds in GaSe and InSe had the right sign and were 33% too small, but are too few for a test. No shift at a vacancy or a hydride was checked.", "series": "XPS shifts: added H atoms in amorphous In–Ga–Zn oxide (In:Ga:Zn = 1:3:6)", "cell": {"name": "cell 7, site 151", "atoms_with_no_defect": "In7 Ga21 Zn42 O84", "side_Å": 12.59, "film's_density_g/cm³": 5.44}, "charge": "−1", "hydrogen_is": "H on metal", "atoms_within_4_Å_of_the_defect_or_described_below,_by_their_numbers_in_this_cell,_xyz_in_Å": "H 154: 0.00 0.00 0.00; Zn 53: 1.00 -1.04 -0.87; Ga 12: -0.58 1.47 1.04; O 96: 1.27 1.45 1.46; O 151: -2.15 0.42 1.19; O 113: 0.16 -0.56 -2.64; O 98: -1.31 -2.17 -0.94; O 89: -1.20 2.38 -0.52; Ga 14: 2.15 1.72 -0.17; O 126: 2.75 -0.03 -0.28; In 6: -0.47 1.45 -2.34; Zn 64: 1.96 -0.40 2.06; In 4: -2.53 -1.63 0.66; O 150: 1.47 2.13 -1.81; O 114: 1.42 -2.37 1.55; Zn 37: -2.95 1.12 -0.54; O 131: -2.41 0.34 -2.31; Ga 17: -1.68 -1.38 -2.58; O 75: -1.42 -2.20 2.36; O 90: 1.64 -2.86 -1.26; O 143: -0.89 2.49 2.57; Ga 22: -0.06 -3.41 2.09", "about_this_form": ["This form came from a search for H on metal, which usually isn't the lowest at this charge: in r²SCAN a hydroxyl beside a metal–metal bond is often lower."], "atoms": [{"line": "O 1s of atom 143", "is": "the most changed O within 4 Å", "neighbours_(and_how_many_O_each_metal_has)": "Ga at 1.87 Å (4 O), Ga at 1.88 Å (4 O), Zn at 2.00 Å (4 O)", "from_the_defect_Å": 3.69, "in_the_perfect_film": "Ga at 1.82 Å (4 O), Ga at 1.86 Å (4 O), Zn at 2.03 Å (4 O)", "moved_from_there_Å": 0.11, "initial-state_shift_in_r²SCAN_eV": -0.27, "of_which_the_change_from_the_perfect_film_eV": -0.34, "shift_with_the_hole_eV": {"r²SCAN": -0.17, "LAK": -0.16, "HSE06": -0.16}}, {"line": "Zn 2p of atom 53", "is": "the nearest metal to an H on metal", "neighbours": "O at 1.97, 2.02 and 2.10 Å; H at 1.68 Å; nearest metal Ga at 3.01 Å", "from_the_defect_Å": 1.68, "in_the_perfect_film": "O at 1.90, 1.98, 2.02 and 2.12 Å; nearest metal Zn at 2.58 Å", "moved_from_there_Å": 1.42, "initial-state_shift_in_r²SCAN_eV": 0.34, "of_which_the_change_from_the_perfect_film_eV": 0.11, "shift_with_the_hole_eV": {"r²SCAN": 0.1, "LAK": 0.13, "HSE06": 0.06}}], "other_atoms_within_4_Å": {"columns": "the atom (and its neighbours), its distance from the defect in Å, its initial-state shift in r²SCAN, and the change in that from the perfect film, in eV", "rows": ["Ga 12 (4 O and 1 H, was 4 O) 1.89 0.19 0.11", "O 96 (Ga2Zn) 2.42 0.13 -0.29", "O 151 (InGaZn2) 2.49 0.30 -0.11", "O 113 (InGaZn2) 2.70 -0.08 -0.18", "O 98 (InGaZn) 2.70 -0.21 0.06", "O 89 (InGaZn2) 2.71 0.28 0.14", "Ga 14 (4 O) 2.75 -0.23 0.03", "O 126 (GaZn2) 2.76 -0.37 -0.12", "In 6 (5 O) 2.79 -0.09 0.14", "Zn 64 (4 O) 2.87 0.29 -0.02", "In 4 (5 O) 3.08 0.05 0.02", "O 150 (InGaZn) 3.15 -0.34 0.01", "O 114 (Ga2Zn) 3.17 0.27 0.00", "Zn 37 (5 O) 3.20 -0.20 0.09", "O 131 (InGaZn2, was InGaZn) 3.36 -0.22 0.14", "Ga 17 (5 O, was 4 O) 3.37 -0.16 0.02", "O 75 (InGaZn) 3.52 -0.10 -0.02", "O 90 (Ga2Zn) 3.53 0.20 -0.20", "Ga 22 (4 O) 3.99 -0.01 0.05"]}, "initial-state_shifts_in_r²SCAN_of_the_cell's_84_O": {"mean_change_from_the_perfect_film_of_the_12_within_4_Å_eV": -0.08, "greatest_eV": {"here": 1.01, "at_the_same_sites_in_the_perfect_film": 0.74}, "number_over_+0.8_eV": {"here": 1, "at_the_same_sites_in_the_perfect_film": 0}}, "rough_addition_to_the_shifts_beside_the_defect_if_it_were_alone,_with_no_background_or_free_carriers,_as_a_point_charge_in_the_film's_calculated_static_permittivity_eV": -0.23, "mean_seconds_for_one_hole_on_16_vCPUs,_with_the_last_two_starting_from_r²SCAN's_orbitals": {"the start in PBEsol": 161, "r²SCAN": 229, "LAK": 297, "HSE06": 2010}, "run_times": ["r²SCAN ground state, with core levels and field gradients, in VASP, 2 runs (154 to 155 atoms): 504 to 542 s each on 16 vCPUs (AMD EPYC).", "single points with a core hole in r²SCAN, then LAK, then HSE06, in VASP, 2 runs (155 atoms): 2,416 to 2,984 s each on 16 vCPUs (AMD EPYC).", "LAK ground state, with core levels and field gradients, in VASP (155 atoms): 654 s on 16 vCPUs (AMD EPYC).", "HSE06 ground state, with core levels and field gradients, in VASP (155 atoms): 2,551 s on 16 vCPUs (AMD EPYC)."]}